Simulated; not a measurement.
{"formula": "Ni2TaAl", "space_group": "Fm-3m", "property": "relaxed structure and ground state", "method": {"name": "BEEF-vdW", "program": "VASP 6.6.1", "in_general": "The crystal is relaxed with density functional theory in VASP, a plane-wave PAW code, using BEEF-vdW, a nonlocal van der Waals functional that was trained on molecules, solids and surfaces, with spin. DFT starts from a learned potential's guess (PET-MAD or PET-OMat) where that lies near the starting structure, and from the starting structure too where the guess goes far. A few collinear magnetic orders are tried wherever a moment survives, and the relaxation keeps the starting symmetry unless such an order lowers it. All this is at 0 K, for perfectly ordered crystals, without zero-point energy, spin–orbit coupling or a Hubbard U. VASP gives the energies, forces and stresses, and our own optimiser moves the atoms and the cell, with the stress corrected for the finite cutoff."}, "values": {"volume_Å3_per_atom": 13.51, "density_g_per_cm3": 9.99, "formation_energy_eV_per_atom": -0.455, "band_gap_eV": 0.0, "magnetic_order": "none"}, "structure": {"cell": {"a": 6.002}, "sites": [["Ni", "8c", 0.25, 0.25, 0.25], ["Ta", "4a", 0, 0, 0], ["Al", "4b", 0.5, 0.5, 0.5]], "relaxed_in": "BEEF-vdW", "starting_structure": "a calculated one from the Materials Project", "before_relaxation": {"space_group": "Fm-3m", "cell": {"a": 5.935}, "sites": [["Ni", "8c", 0.25, 0.25, 0.25], ["Ta", "4a", 0, 0, 0], ["Al", "4b", 0.5, 0.5, 0.5]]}}, "notes_on_the_results": {"notes": ["Relaxed Ni₂TaAl: space group Fm-3m, 4 atoms in the primitive cell, 13.51 Å³ per atom, 9.99 g/cm³", "Neighbours: Ni has 4 Al at 2.60 Å, 4 Ta at 2.60 Å and 6 Ni at 3.00 Å. Ta has 8 Ni at 2.60 Å and 6 Al at 3.00 Å. Al has 8 Ni at 2.60 Å and 6 Ta at 3.00 Å.", "Formation energy: −0.455 eV per atom, from ferromagnetic fcc Ni (space group Fm-3m), bcc Ta (space group Im-3m) and fcc Al (space group Fm-3m).", "Magnetism: no moments. No lower state came from starting with parallel spins.", "Band gap (BEEF-vdW): none, so it is a metal. The density of states at the Fermi level, averaged over about 0.1 eV, is 0.55 per eV per atom."]}, "run_times": {"this_calculation": ["VASP, BEEF-vdW single point, 3 runs (4 atoms, light settings): from 24 s (432 k-points) to 29 s (432 k-points, spin-polarised) on 16 vCPUs, summing to 81 s.", "The learned potential PET-OMat, finite-difference Hessian to precondition DFT's relaxation, 2 runs (4 atoms): 9 to 10 s each on 4 vCPUs (Intel Xeon).", "VASP, BEEF-vdW relaxation, 2 runs (4 atoms): 87 s (7×7×7 k-mesh, 4 steps) and 1.9 min (2,000 k-points, 3 steps) on 16 vCPUs.", "VASP, BEEF-vdW single point with band energies (4 atoms, 9×9×9 k-mesh, bands at 83 k-points): 40 s on 16 vCPUs (Intel Xeon).", "Together these used 87 vCPU-minutes."]}}